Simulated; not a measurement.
{"material": "ScNi on α-Ga₂O₃(0001)", "family": "contacts to zinc oxide and gallium oxide", "design": {"semiconductor": "alpha-Ga2O3", "face": "(0001)", "contact": "ScNi"}, "name": "ScNi on α-Ga₂O₃(0001)", "semiconductor": "alpha-Ga2O3", "semiconductor_face": "(0001)", "contact": "ScNi", "contact_structure": "relaxed from COD 1523178", "contact_space_group": "Pm-3m", "spin": "none, so any magnetic order is left out", "terminating_element": null, "segregated_element": null, "method": "Periodic cells of alternating semiconductor and contact, each with two interfaces and its own orientation of the contact, which takes the strain. The learned potential PET-MAD chose each cell's endings and arrangement. Our DFT code then relaxed all but the semiconductor's middle in r²SCAN (PAW, 480 eV). A barrier joins r²SCAN's Fermi level to the bulk's HSE06 band edges through the electrostatic potential in that middle, with spin–orbit coupling in the valence edge. It and the interface energy are means of the cell's two interfaces. The interface energy is against the bulk semiconductor and the strained contact, whose strain energy is the learned potential's, at the chemical potentials given, which are in the middle of any range that is left free, and against the pure element for any added atoms. That with no reservoir has each cell at the potentials that favour it least, of those that the two crystals allow. A relaxation has settled once its forces are under 0.12 eV/Å and the next step promises under 0.03 eV, or once they are under 0.35 eV/Å and two steps have gained under 0.03 eV.", "check_against_measurements": {"summary": "This method failed its comparison with measurements on such contacts. Against published electron barriers of 28 contacts on ZnO and β-Ga₂O₃, it was 0.57 eV off (root mean square), and 0.28 eV too low on average. The difference between two contacts was 0.75 eV off, which is worse than the 0.25 eV of predicting none, as it makes barriers vary with the metal far more than measured ones do. Compounds and interface energies are unchecked. That comparison came before the search was made to favour stoichiometric faces, and a rerun of most of its cases was still worse than predicting none. The calculated gaps of ZnO and β-Ga₂O₃ are only 2.50 and 4.19 eV, against a measured 3.35 (as quoted in Allen's thesis, University of Canterbury, 2008) and 4.88 (as quoted by Mock et al., Physical Review B 96, 245205, 2017), so hole barriers are probably too low. So these values are this method's, and aren't known to be a real contact's.", "properties": {}}, "notes": ["every interface is clean and at 0 K; the search lets the outer 3 to 4 Å of each crystal mix, which for a reactive metal can take up most or all of the contact, as that may be only 11 Å thick", "the search is short and can miss the lowest arrangement, and the barriers have no image lowering or band bending", "the k-mesh is shifted to leave out the zone's centre, so states at a band's very edge aren't sampled; a negative barrier means that the Fermi level lies in the band, and its size is rough", "VASP supplied the band edges' small steps from the k-mesh to the true extrema, and the spin–orbit shift", "in choosing the cells, any more or less O than a stoichiometric face has was priced at whichever end of the semiconductor's range of chemical potentials favours it least"], "caution": "Some of these results are doubtful; see the notes after them.", "electron_barrier_eV": -0.32, "hole_barrier_eV": 4.95, "hse06_band_gap_eV": 4.62, "interface_energy_J_per_m2": -5.1, "interface_energy_with_no_reservoir_J_per_m2": -2.13, "values_are": "means over the cells", "cells_without_a_result": 0, "barrier_standard_error_eV": 0.27, "barrier_standard_error_is": "from the 0.27 eV by which such a contact's cells usually scatter", "chemical_potentials_against_the_elements_eV": {"Ga": -2.59, "O": -1.72, "Sc": -0.49, "Ni": -0.49}, "cells": [{"contact_face": "(111)", "contact_strains_percent": [-3.0, -3.0], "area_angstrom2": 64.5, "formula": "Ga53Ni24O92Sc29", "electron_barrier_eV": -0.32, "hole_barrier_eV": 4.95, "interface_energy_J_per_m2": -5.1, "rough_electron_barriers_at_the_semiconductors_upper_and_lower_faces_from_the_field_in_its_middle_eV": [-0.51, -0.13], "depth_of_the_deepest_atom_whose_bonding_differs_from_the_bulks_angstrom": 3.7, "k_mesh": [4, 4, 1], "largest_force_eV_per_angstrom": 0.109, "relaxation_settled": true, "thickest_mixed_layer_angstrom": 2.7, "contact_atoms": 53, "contact_atoms_over_3.6_angstrom_from_the_semiconductors": 21, "structure_from_the_learned_potential": {"lattice_angstrom": [[0.0, 8.633, 0.0], [-7.476, -4.317, 0.0], [-3.09, 1.92, 34.424]], "species": ["Ni", "Ni", "Ni", "Ni", "Ni", "Ni", "Sc", "Ni", "Ni", "O", "O", "Sc", "Sc", "Sc", "Sc", "Sc", "O", "Sc", "Sc", "O", "O", "O", "O", "O", "O", "O", "O", "Ga", "Ga", "Ga", "Ga", "Ga", "Ga", "O", "O", "O", "O", "O", "O", "O", "O", "O", "Ga", "Ga", "Ga", "Ga", "Ga", "Ga", "O", "O", "O", "O", "O", "O", "O", "O", "O", "Ga", "Ga", "Ga", "Ga", "Ga", "Ga", "O", "O", "O", "O", "O", "O", "O", "O", "O", "Ga", "Ga", "Ga", "Ga", "Ga", "Ga", "O", "O", "O", "O", "O", "O", "O", "O", "O", "Ga", "Ga", "Ga", "Ga", "Ga", "Ga", "O", "O", "O", "O", "O", "O", "O", "O", "O", "Ga", "Ga", "Ga", "Ga", "Ga", "Ga", "O", "O", "O", "O", "O", "O", "O", "O", "O", "Ga", "Ga", "Ga", "Ga", "Ga", "Ga", "O", "O", "O", "O", "O", "O", "O", "O", "O", "Ga", "Ga", "Ga", "Ga", "Ga", "Ga", "O", "O", "O", "O", "O", "O", "O", "O", "O", "Ga", "Ga", "Ga", "Ga", "Sc", "Ga", "O", "O", "O", "O", "O", "O", "Sc", "O", "O", "Sc", "Sc", "Sc", "Sc", "O", "Sc", "Ni", "Ni", "Ni", "Ni", "Sc", "Sc", "Ni", "Ni", "Ni", "Ni", "Sc", "Sc", "Sc", "Sc", "Ni", "Ni", "Ni", "Ni", "Sc", "Sc", "Sc", "Sc", "Ni", "Ni", "Ni", "Ni", "Sc", "Sc", "Sc", "Sc"], "cartesian_positions_angstrom": [[-7.061, -0.314, -15.945], [-3.624, 6.243, -15.562], [-7.631, 3.675, -14.68], [-3.62, 2.024, -15.275], [-2.386, -0.167, -15.178], [-6.134, 1.61, -15.012], [-5.8, -2.281, -14.318], [-2.723, 4.279, -14.299], [-4.594, 0.049, -14.116], [-5.976, 4.367, -13.804], [-0.343, 2.163, -13.75], [-0.213, 4.268, -13.497], [-2.248, 1.632, -13.136], [-5.031, 2.784, -12.966], [-2.471, -1.573, -13.104], [-7.304, -4.141, -12.159], [-1.789, 0.1, -11.664], [-4.979, -0.159, -11.71], [-2.589, 4.414, -11.618], [-6.943, 0.035, -11.463], [-3.998, 1.596, -11.531], [-6.473, 2.844, -11.332], [-1.59, 2.758, -11.287], [-6.528, -2.557, -11.295], [-1.539, 6.084, -11.365], [-4.452, 4.178, -11.207], [-3.844, -1.743, -11.347], [-7.428, 1.52, -10.383], [-2.484, 1.392, -10.293], [-5.008, -2.877, -10.274], [-0.021, 2.903, -10.032], [-5.013, 2.942, -9.828], [-2.463, 7.113, -9.897], [-5.896, 1.427, -9.107], [-0.781, 4.447, -9.093], [-3.284, 0.04, -9.164], [-5.745, -1.462, -9.103], [-0.956, 1.441, -9.043], [-3.274, 2.741, -9.015], [-0.745, 7.11, -9.039], [-5.76, 4.472, -8.93], [-3.412, 5.688, -9.046], [-4.981, -0.01, -8.139], [-7.5, -4.292, -8.129], [-2.46, 4.296, -8.115], [-0.011, 5.759, -7.553], [-2.477, 1.467, -7.514], [-4.986, 5.719, -7.481], [-4.223, 1.299, -6.798], [-6.499, 0.003, -6.789], [-6.712, 3.001, -6.78], [-4.22, -1.328, -6.793], [-1.534, -0.003, -6.79], [-1.714, 3.017, -6.765], [-1.739, 5.634, -6.775], [-6.734, -2.987, -6.754], [-3.989, 4.294, -6.744], [0.01, 2.892, -5.888], [-2.49, -1.442, -5.897], [-4.991, 2.864, -5.894], [-4.982, 0.002, -5.289], [-7.474, -4.312, -5.284], [-2.496, 4.315, -5.272], [-3.243, -0.125, -4.53], [-0.764, 1.571, -4.517], [-3.468, 2.862, -4.521], [-5.736, 4.192, -4.521], [-3.258, 5.889, -4.523], [-5.956, -1.442, -4.527], [-0.746, 4.194, -4.522], [-5.748, 1.568, -4.526], [-0.976, 7.192, -4.524], [-2.492, 1.439, -3.657], [-4.984, -2.878, -3.657], [0.0, 5.755, -3.657], [0.0, 2.878, -3.064], [-2.492, -1.439, -3.064], [-4.984, 2.878, -3.064], [-6.72, 0.128, -2.24], [-1.736, 2.75, -2.24], [-6.498, -2.878, -2.24], [-1.736, 0.128, -2.24], [-4.228, -1.567, -2.24], [-1.513, 5.755, -2.24], [-4.228, 4.445, -2.24], [-6.72, 2.75, -2.24], [-4.005, 1.439, -2.24], [-4.984, 0.0, -1.417], [-7.476, -4.316, -1.417], [-2.492, 4.316, -1.417], [-2.492, 1.439, -0.823], [-4.984, 5.755, -0.823], [-7.476, 1.439, -0.823], [-0.757, 1.311, 0.0], [-5.741, -1.311, 0.0], [-0.979, 4.316, 0.0], [-3.249, 5.627, 0.0], [-0.757, 7.322, 0.0], [-3.471, 0.0, 0.0], [-5.741, 1.311, 0.0], [-3.249, 3.006, 0.0], [-5.963, 4.316, 0.0], [0.0, 2.878, 0.823], [-2.492, -1.439, 0.823], [-4.984, 2.878, 0.823], [-4.984, 0.0, 1.417], [-7.476, -4.316, 1.417], [-2.492, 4.316, 1.417], [-4.228, 1.567, 2.24], [-6.72, -0.128, 2.24], [-4.005, -1.439, 2.24], [-6.72, -2.75, 2.24], [-1.736, -0.128, 2.24], [-6.498, 2.878, 2.24], [-1.736, 5.884, 2.24], [-4.228, 4.188, 2.24], [-1.513, 2.878, 2.24], [-2.492, 1.439, 3.064], [-4.984, -2.878, 3.064], [0.0, 5.755, 3.064], [0.0, 2.878, 3.657], [-2.492, -1.439, 3.657], [-4.984, 2.878, 3.657], [-5.759, -1.589, 4.541], [-3.219, 0.15, 4.449], [-5.957, 1.444, 4.512], [-0.781, 7.002, 4.52], [-5.768, 4.393, 4.637], [-0.958, 1.472, 4.607], [-3.239, 2.841, 4.633], [-0.747, 4.398, 4.566], [-3.513, 5.784, 4.559], [-4.942, -0.005, 5.248], [-7.534, -4.393, 5.324], [-2.49, 4.42, 5.297], [-2.421, 1.522, 5.914], [-5.091, -2.9, 5.947], [0.026, 5.709, 5.882], [-4.142, 1.28, 6.622], [-4.235, -1.332, 6.711], [-6.403, 0.082, 6.78], [-1.595, -0.099, 6.648], [-1.711, 5.496, 6.764], [-4.187, 4.387, 7.097], [-6.749, -2.924, 6.981], [-6.852, 2.938, 6.857], [-1.699, 2.829, 7.28], [-5.059, 2.77, 7.333], [-2.552, 7.076, 7.447], [-7.29, -1.223, 7.772], [-4.73, -0.025, 8.129], [-0.431, 0.326, 8.29], [-2.224, 4.367, 8.486], [-5.726, -1.396, 9.023], [-5.017, 1.667, 8.904], [-2.964, 6.048, 8.992], [-2.922, -0.104, 8.959], [-0.441, 4.418, 9.168], [-3.398, 3.684, 9.885], [-4.87, 5.246, 9.456], [-0.774, 1.644, 9.754], [-6.44, 3.916, 9.444], [-6.832, 1.855, 9.81], [-2.922, 1.725, 10.016], [-6.958, -1.142, 10.814], [-2.959, -1.347, 10.856], [-0.937, 7.038, 10.835], [0.031, 0.233, 11.377], [-5.397, 1.036, 11.798], [-5.171, -2.644, 11.878], [-0.56, 1.721, 13.153], [-2.904, 1.254, 12.425], [-4.114, 3.68, 12.151], [-0.497, 5.9, 12.612], [-4.233, -0.716, 13.001], [-6.68, -0.525, 13.419], [-3.054, 5.801, 13.453], [-6.561, 3.596, 13.653], [-5.617, -2.702, 14.337], [-1.815, -0.402, 14.296], [-5.188, 1.45, 14.257], [-1.748, 3.528, 14.3], [-4.192, -0.584, 15.57], [-0.595, 1.538, 15.732], [-4.252, 3.7, 15.108], [-0.426, 5.921, 15.166], [-6.572, 3.848, 16.311], [-3.081, 5.778, 16.09], [-6.734, -0.669, 16.233], [-3.032, 1.682, 16.526], [-5.578, -2.706, 17.563], [-1.79, -0.579, 16.943], [-5.462, 1.519, 16.856], [-1.691, 3.779, 17.296], [-0.339, 6.012, 17.819], [-4.144, 3.843, 18.556], [-0.682, 1.532, 18.501], [-4.23, -0.587, 18.333]]}, "structure_relaxed_in_r2scan": {"lattice_angstrom": [[0.0, 8.633, 0.0], [-7.476, -4.317, 0.0], [-3.1, 1.913, 34.409]], "species": ["Ni", "Ni", "Ni", "Ni", "Ni", "Ni", "Sc", "Ni", "Ni", "O", "O", "Sc", "Sc", "Sc", "Sc", "Sc", "O", "Sc", "Sc", "O", "O", "O", "O", "O", "O", "O", "O", "Ga", "Ga", "Ga", "Ga", "Ga", "Ga", "O", "O", "O", "O", "O", "O", "O", "O", "O", "Ga", "Ga", "Ga", "Ga", "Ga", "Ga", "O", "O", "O", "O", "O", "O", "O", "O", "O", "Ga", "Ga", "Ga", "Ga", "Ga", "Ga", "O", "O", "O", "O", "O", "O", "O", "O", "O", "Ga", "Ga", "Ga", "Ga", "Ga", "Ga", "O", "O", "O", "O", "O", "O", "O", "O", "O", "Ga", "Ga", "Ga", "Ga", "Ga", "Ga", "O", "O", "O", "O", "O", "O", "O", "O", "O", "Ga", "Ga", "Ga", "Ga", "Ga", "Ga", "O", "O", "O", "O", "O", "O", "O", "O", "O", "Ga", "Ga", "Ga", "Ga", "Ga", "Ga", "O", "O", "O", "O", "O", "O", "O", "O", "O", "Ga", "Ga", "Ga", "Ga", "Ga", "Ga", "O", "O", "O", "O", "O", "O", "O", "O", "O", "Ga", "Ga", "Ga", "Ga", "Sc", "Ga", "O", "O", "O", "O", "O", "O", "Sc", "O", "O", "Sc", "Sc", "Sc", "Sc", "O", "Sc", "Ni", "Ni", "Ni", "Ni", "Sc", "Sc", "Ni", "Ni", "Ni", "Ni", "Sc", "Sc", "Sc", "Sc", "Ni", "Ni", "Ni", "Ni", "Sc", "Sc", "Sc", "Sc", "Ni", "Ni", "Ni", "Ni", "Sc", "Sc", "Sc", "Sc"], "cartesian_positions_angstrom": [[-7.098, -0.335, -15.956], [-3.598, 6.271, -15.556], [-7.595, 3.658, -14.689], [-3.601, 2.017, -15.247], [-2.35, -0.162, -15.162], [-6.125, 1.628, -15.01], [-5.804, -2.287, -14.391], [-2.673, 4.246, -14.304], [-4.601, 0.065, -14.053], [-5.933, 4.398, -13.783], [-0.306, 2.119, -13.686], [-0.185, 4.224, -13.527], [-2.238, 1.642, -13.149], [-5.052, 2.784, -12.962], [-2.479, -1.546, -13.108], [-7.333, -4.101, -12.218], [-1.825, 0.127, -11.62], [-5.013, -0.157, -11.746], [-2.573, 4.436, -11.711], [-6.988, 0.04, -11.414], [-4.11, 1.63, -11.344], [-6.5, 2.902, -11.281], [-1.622, 2.768, -11.234], [-6.573, -2.578, -11.208], [-1.58, 6.12, -11.282], [-4.42, 4.208, -11.189], [-3.871, -1.7, -11.255], [-7.444, 1.553, -10.385], [-2.499, 1.395, -10.284], [-5.018, -2.887, -10.269], [-0.046, 2.918, -10.03], [-4.996, 2.908, -9.889], [-2.494, 7.12, -9.865], [-5.935, 1.444, -9.04], [-0.784, 4.451, -9.029], [-3.254, 0.065, -9.059], [-5.757, -1.487, -9.026], [-0.979, 1.446, -8.99], [-3.284, 2.735, -8.948], [-0.766, 7.109, -8.98], [-5.742, 4.445, -8.906], [-3.448, 5.715, -8.949], [-4.993, 0.0, -8.14], [-7.485, -4.289, -8.14], [-2.475, 4.288, -8.119], [-0.017, 5.759, -7.573], [-2.484, 1.455, -7.53], [-4.983, 5.738, -7.513], [-4.229, 1.297, -6.752], [-6.499, 0.022, -6.743], [-6.728, 2.997, -6.733], [-4.226, -1.316, -6.74], [-1.522, 0.01, -6.735], [-1.728, 3.009, -6.722], [-1.734, 5.627, -6.73], [-6.726, -2.992, -6.72], [-3.997, 4.312, -6.699], [0.009, 2.895, -5.902], [-2.487, -1.439, -5.904], [-4.994, 2.871, -5.907], [-4.98, 0.0, -5.305], [-7.476, -4.313, -5.301], [-2.497, 4.316, -5.291], [-3.247, -0.128, -4.491], [-0.759, 1.572, -4.489], [-3.473, 2.869, -4.487], [-5.743, 4.188, -4.484], [-3.25, 5.889, -4.487], [-5.96, -1.435, -4.491], [-0.756, 4.189, -4.486], [-5.741, 1.567, -4.495], [-0.979, 7.196, -4.488], [-2.492, 1.439, -3.657], [-4.984, -2.878, -3.657], [0.0, 5.755, -3.657], [0.0, 2.878, -3.064], [-2.492, -1.439, -3.064], [-4.984, 2.878, -3.064], [-6.72, 0.128, -2.24], [-1.736, 2.75, -2.24], [-6.498, -2.878, -2.24], [-1.736, 0.128, -2.24], [-4.228, -1.567, -2.24], [-1.513, 5.755, -2.24], [-4.228, 4.445, -2.24], [-6.72, 2.75, -2.24], [-4.005, 1.439, -2.24], [-4.984, 0.0, -1.417], [-7.476, -4.316, -1.417], [-2.492, 4.316, -1.417], [-2.492, 1.439, -0.823], [-4.984, 5.755, -0.823], [-7.476, 1.439, -0.823], [-0.757, 1.311, 0.0], [-5.741, -1.311, 0.0], [-0.979, 4.316, 0.0], [-3.249, 5.627, 0.0], [-0.757, 7.322, 0.0], [-3.471, 0.0, 0.0], [-5.741, 1.311, 0.0], [-3.249, 3.006, 0.0], [-5.963, 4.316, 0.0], [0.0, 2.878, 0.823], [-2.492, -1.439, 0.823], [-4.984, 2.878, 0.823], [-4.984, 0.0, 1.417], [-7.476, -4.316, 1.417], [-2.492, 4.316, 1.417], [-4.228, 1.567, 2.24], [-6.72, -0.128, 2.24], [-4.005, -1.439, 2.24], [-6.72, -2.75, 2.24], [-1.736, -0.128, 2.24], [-6.498, 2.878, 2.24], [-1.736, 5.884, 2.24], [-4.228, 4.188, 2.24], [-1.513, 2.878, 2.24], [-2.492, 1.439, 3.064], [-4.984, -2.878, 3.064], [0.0, 5.755, 3.064], [0.0, 2.878, 3.657], [-2.492, -1.439, 3.657], [-4.984, 2.878, 3.657], [-5.76, -1.599, 4.521], [-3.267, 0.147, 4.396], [-5.951, 1.423, 4.459], [-0.779, 7.016, 4.463], [-5.745, 4.425, 4.601], [-0.975, 1.489, 4.51], [-3.256, 2.83, 4.606], [-0.755, 4.418, 4.457], [-3.529, 5.78, 4.494], [-4.95, -0.034, 5.296], [-7.528, -4.37, 5.359], [-2.488, 4.424, 5.175], [-2.47, 1.509, 5.908], [-5.073, -2.891, 6.027], [-0.032, 5.685, 5.863], [-4.187, 1.243, 6.63], [-4.149, -1.389, 6.781], [-6.483, 0.011, 6.69], [-1.606, -0.011, 6.502], [-1.79, 5.306, 6.678], [-4.28, 4.287, 7.253], [-6.757, -2.96, 6.975], [-6.832, 2.914, 6.697], [-1.772, 2.676, 7.342], [-5.148, 2.661, 7.391], [-2.219, 6.921, 7.765], [-7.389, -1.236, 7.721], [-4.739, -0.146, 8.174], [-0.687, 0.333, 8.279], [-2.476, 4.196, 8.479], [-5.914, -1.424, 9.026], [-5.301, 1.526, 8.883], [-3.175, 5.887, 9.095], [-3.149, -0.123, 9.206], [-0.661, 4.312, 9.127], [-3.6, 3.538, 9.921], [-5.111, 5.244, 9.312], [-0.958, 1.556, 9.902], [-6.649, 3.881, 9.403], [-7.204, 1.864, 9.61], [-3.07, 1.627, 10.238], [-7.223, -1.203, 10.799], [-3.112, -1.55, 10.895], [-1.087, 6.946, 10.971], [-0.068, 0.141, 11.334], [-5.483, 1.068, 11.833], [-5.419, -2.623, 11.901], [-0.509, 1.678, 13.167], [-2.968, 1.4, 12.639], [-4.204, 3.79, 12.09], [-0.54, 5.89, 12.661], [-4.277, -0.648, 12.966], [-6.72, -0.537, 13.361], [-3.123, 5.824, 13.473], [-6.594, 3.628, 13.635], [-5.608, -2.708, 14.369], [-1.883, -0.36, 14.269], [-5.222, 1.49, 14.243], [-1.832, 3.478, 14.271], [-4.219, -0.587, 15.586], [-0.621, 1.549, 15.762], [-4.26, 3.683, 15.326], [-0.45, 5.932, 15.231], [-6.649, 3.815, 16.274], [-3.024, 5.816, 16.048], [-6.769, -0.645, 16.218], [-3.04, 1.632, 16.618], [-5.584, -2.729, 17.492], [-1.795, -0.603, 16.942], [-5.49, 1.499, 16.838], [-1.727, 3.806, 17.191], [-0.35, 6.022, 17.885], [-4.186, 3.844, 18.492], [-0.627, 1.534, 18.486], [-4.243, -0.608, 18.359]]}}], "notes_on_the_results": {"notes": ["in cell 1 one or more of the contact's atoms have at least four O neighbours, as in their oxide, which the mixed layer's thickness can miss; the barrier is that of this reacted interface", "in cell 1 the two interfaces together hold much more O than the semiconductor's formula gives, as the search could add and remove atoms; a real contact with less O to draw on could have another barrier", "at electron barriers under 0.27 eV the Fermi level is inside r²SCAN's own conduction band, whose electrons may hold the barrier up", "in its cell the two crystals have mixed, so the interface isn't abrupt: the barrier there is that of the mixed layer found, and not of the contact's own crystal and face, and the interface energy includes the heat of that reaction, as far as this thin cell and short search let it go", "the search could add or remove atoms at the chemical potentials given, as if from a reservoir, and the interface energy includes what that gained; had the two crystals been their only source, with pure elements left over, the same cells would give −2.13 J/m², or less if those elements reacted in turn"]}, "run_times": ["structure search with the learned potential PET-MAD (198 atoms): 1,251 s on 16 vCPUs (AMD EPYC).", "r²SCAN relaxation in our DFT code (198 atoms): 827 s on 16 vCPUs (Intel Xeon).", "r²SCAN single point in our DFT code (198 atoms): 1,177 s on 16 vCPUs (AMD EPYC)."]}